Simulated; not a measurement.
{"formula": "Ca2Rh3Ir", "space_group": "R-3m", "property": "magnetic moments under pressure", "method": {"name": "r²SCAN, from cells of slightly less and more volume with the shape and atoms relaxed, at 0 K", "program": "dft", "known_error": "In our tests of r²SCAN on three strongly magnetic metals, the net moment's fall with pressure was within 12% of the measured one in two of them, but three times too small in YFe₂, and in 29 crystals whose d ln m/d ln V was 1 or more, another meta-GGA found no magnetic order in half, and typically differed by a factor of two in the rest."}, "notes": ["The values leave out spin–orbit coupling."], "caution": "The crystal's structure or ground state is in some doubt; see the notes after the results.", "structure": {"cell": {"a": 5.339, "c": 12.863}, "sites": [["Ca", "6c", 0, 0, 0.3742], ["Rh", "9d", 0.5, 0, 0.5], ["Ir", "3a", 0, 0, 0]], "relaxed_in": "r²SCAN", "starting_structure": "a calculated one from the Alexandria database"}, "values": {"log_moment_slope_with_log_volume": 3.66, "hydrostatic_bulk_modulus_GPa": 146}, "ground_state": {"method": "r²SCAN", "program": "dft", "energy_above_hull_meV_per_atom": 7, "magnetic_order": "ferromagnetic", "kind_of_order_is_decided_in_this_method": false}, "notes_on_the_results": {"notes": ["With 2% less and more volume (steps of 0.02 in ln V), and the shape and atoms relaxed, in the same magnetic order, the pressure changes by +3.05 and −2.78 GPa, which is a bulk modulus of 146 GPa. Each 1% of volume changes a by 0.36% and c by 0.28%.", "The integral of the spin density's size, which is 0.15 μB per atom, changes by −7.42% when squeezed and by +7.22% when stretched, so d ln m/d ln V is 3.66. The net moment changes by −0.049 and +0.047 μB per formula unit.", "The remaining notes are on the crystal's structure and ground state.", "The crystal lies 7 meV per atom above another structure of this formula, one built by analogy with a form of Ca₂IrAl₃, in space group P6_3/mmc.", "The magnetic order is undecided, since the lowest states are too close to rank with confidence. DFT often gives a metal weak moments that the real one lacks, so this one's may not be real."]}, "run_times": {"this_property": ["r²SCAN relaxation in a fixed cell, 5 runs (6 atoms, 1,024 k-points, spin-polarised): from 12 s (1 step) to 18 s (3 steps) on 16 vCPUs, summing to 75 s."]}}